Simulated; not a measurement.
{"formula": "LaPdCuAl2", "space_group": "P4/nmm", "property": "orbital make-up of the electronic states", "method": {"name": "r²SCAN, with Löwdin's projections of the states", "program": "our DFT code", "known_error": "In our tests on 61 crystals, our DFT code and VASP agreed within 0.05 eV on a centre and 1 point on a share nine times in ten, but another choice of orbitals often changes a share by 10 to 60% of itself, and typically moves a centre by 0.1 eV, or by 0.3 for an early metal's d and 0.7 for a metal's p."}, "notes": ["Our DFT code projects the states on free atoms' orbitals, made orthogonal by Löwdin's method, and our own script averages over energy, so counts and shares are approximate.", "A shell's centre is the mean energy of the middle 80% of its filled states, over all its element's atoms, and its marks are the means around their 10% and 90% points. Its count includes its share of the bonds, so a formally empty shell has one too.", "Energies are from the Fermi level, and states are counted down to −12 eV, or −17 for La 5d and Al 3p. A shell may have gaps between its marks, so its centre is a mean and needn't be a level. Weight in a distant band can pull a mark far out, and the centre too.", "Densities of states are of both spins, and are converged to about 5%, except beside narrow peaks and in dips. Those at the Fermi level are averaged over about 0.1 eV, so beside a steep edge they take in its tail.", "The rest of the states lies in shells that aren't named, such as most elements' outer s, or in no orbital, as between the atoms. Most metals' empty p shells aren't projected on, so their neighbours' counts and shares take in part of that weight.", "The d shell of La is wide enough to take in part of the neighbours' states, so its weight in the filled states and at the Fermi level can be too high.", "The f shell of La is empty in the free atom, so its count is mixed in from other states, and its weight in the filled states and at the Fermi level depends much on the projection."], "values": {"filled_shells": {"La 5d": {"electrons_per_atom": 2.2, "centre_eV": -2.2, "lower_mark_eV": -5.8, "upper_mark_eV": -0.2}, "La 4f": {"electrons_per_atom": 0.1, "centre_eV": -1.77, "lower_mark_eV": -4.4, "upper_mark_eV": -0.2}, "Pd 4d": {"electrons_per_atom": 9.3, "centre_eV": -3.59, "lower_mark_eV": -5.0, "upper_mark_eV": -2.4}, "Cu 3d": {"electrons_per_atom": 9.7, "centre_eV": -3.41, "lower_mark_eV": -4.0, "upper_mark_eV": -2.8}, "Al 3p": {"electrons_per_atom": 2.3, "centre_eV": -2.58, "lower_mark_eV": -6.3, "upper_mark_eV": -0.3}}, "states_at_the_fermi_level_per_eV_per_atom": 0.67, "mean_states_per_eV_per_atom_in_ranges_from_the_fermi_level": {"−1.5 to 0 eV": 0.54, "−0.3 to 0 eV": 0.72, "0 to 0.3 eV": 0.64, "0 to 1.5 eV": 0.46}, "shares_at_the_fermi_level_percent": {"Al 3p": 39, "La 5d": 35, "Pd 4d": 9, "Cu 3d": 4, "La 4f": 2, "the rest": 11}, "states_at_the_fermi_level_per_eV_per_atom_of_its_element": {"La 5d": 1.17, "La 4f": 0.076, "Pd 4d": 0.31, "Cu 3d": 0.12, "Al 3p": 0.65}}, "structure": {"origin_choice": 2, "cell": {"a": 4.294, "c": 10.373}, "sites": [["La", "2c", 0.25, 0.25, 0.2554], ["Pd", "2a", 0.75, 0.25, 0], ["Cu", "2c", 0.25, 0.25, 0.6296], ["Al", "2b", 0.75, 0.25, 0.5], ["Al", "2c", 0.25, 0.25, 0.8732]], "relaxed_in": "r²SCAN", "starting_structure": "a calculated one from the Open Quantum Materials Database"}, "ground_state": {"method": "r²SCAN", "program": "our DFT code", "energy_above_hull_meV_per_atom": 38, "magnetic_order": "none"}, "notes_on_the_results": {"notes": ["Within 1.5 eV of the Fermi level the density of states, per eV and atom and averaged over about 0.1 eV, is highest (0.73) at −0.20 eV. It stays above half of that from −1.63 to +0.78 eV, which reaches beyond those 1.5 eV. Within 1.5 eV of the Fermi level it is lowest (0.34) at +0.90 eV."]}, "run_times": {"this_property": ["Our DFT code, r²SCAN single point with density of states (10 atoms, 256 k-points, 1,575-point k-mesh for the density of states): 17 s on 16 vCPUs (AMD EPYC)."]}}